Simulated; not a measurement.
{"material": "amorphous SiO₂/largely crystalline HfO₂ with an oxide layer of 50% Dy and 50% Mg", "family": "dipole layers between amorphous silica and largely crystalline hafnia", "design": {"dopant": "Mg", "codopant": "Dy", "share": 50}, "added_cations_1e14_per_cm2": {"Dy": 3.63, "Mg": 3.63}, "method": "Learned potentials made this structure. NEP89 quenched the two films, and PET-MAD relaxed them, and then, with every mass set to 25 u, melted the middle of the stack at 5000 K, held it at 3200 K for 4.5 ps, cooled it to 1400 K in 9 ps and then to 100 K, and relaxed it. r²SCAN in our DFT code at 500 eV (PAW, Γ point, dipole correction) then relaxed it for up to 12 steps, towards 0.12 eV/Å. Atoms tagged 0 stayed where the potentials put them, and those tagged 2 moved as one body. The undoped stacks' and crystalline oxides' values were calculated beforehand in our DFT code, with the same PAW files. A threshold shift is the vacuum step of a blank, which is the same stack with a layer of HfO₂, less this stack's. The learned potential is poor for open 4f shells, so it melted Y in place of Dy, and only the DFT relaxation tells the two apart. There Dy is trivalent, with its 4f electrons held in the core, so their levels are left out of the gap.", "check_against_measurements": "This method missed its check: for six elements, differences between mean shifts were 0.32 V off, where 0.25 was allowed and predicting no change gives 0.44. That supports a large change's direction, and not its size. The other quantities are unchecked. Measured with Dy alone, in other stacks: about −0.25 V from a 1 nm cap, of which an unknown share reached the interface (Van Elshocht et al., Journal of Vacuum Science and Technology B 27, 209, 2009).", "limits": "There is no silicon channel, gate metal or fixed charge, and the layer was put at the interface by hand. The potentials have no explicit long-range electrostatics. PET-MAD's energies favour large dipoles more than r²SCAN's do, so it probably exaggerates differences between layers. The slab's free faces can set its gap. The melt's height is fixed by an assumed volume for each oxide, which the added thickness mostly repeats.", "note": "This is one small glass. Its step scatters from glass to glass by 0.6 to 1.2 V, depending on the layer, so only the mean of many is a prediction. A state's shares are as our DFT code divides it among the atoms, and another division would give other shares.", "caution": "Some of these results are doubtful; see the notes after them.", "zero_of_the_shifts": "The blank only adds HfO₂ to HfO₂, which should shift nothing, yet its vacuum step lies 0.26 ± 0.05 V from that of the stack with no layer, for an unknown cause. So the zero of these shifts is unsure by about that much, and those from the blank were mostly more negative than the measured ones.", "threshold_shift_of_all_cells_V": {"mean": -0.388, "standard_error": 0.078, "cells": 128, "mean_from_the_stack_with_no_layer": -0.124}, "r2SCAN": {"vacuum_step_hafnia_less_silica_eV": 0.053, "slab_gap_eV": 4.145, "highest_filled_state_shares": {"O": 0.95, "Si": 0.0, "Hf": 0.04, "Mg": 0.0, "Dy": 0.01}, "lowest_empty_state_shares": {"O": 0.59, "Si": 0.13, "Hf": 0.23, "Mg": 0.02, "Dy": 0.03}, "threshold_shift_V": -1.448, "largest_force_left_eV_per_angstrom": 0.07, "dopants": {"Dy": {"effective_coordination_number": 5.14, "oxygen_bond_angstrom": 2.253, "share_of_its_oxygens_on_Si": 0.28, "share_of_its_oxygens_on_Hf": 0.78}, "Mg": {"effective_coordination_number": 4.65, "oxygen_bond_angstrom": 2.006, "share_of_its_oxygens_on_Si": 0.65, "share_of_its_oxygens_on_Hf": 0.35}}, "Si_O_Si_bridges": 41, "oxygens_on_one_Si": 14, "O_O_bonds": 0}, "structure_from_the_learned_potentials": {"cell_angstrom": [10.5, 10.5, 29.0], "elements": "O O Si O Si O O O O O Si Si O O O O O O O Si O O Si O O O O O Si O O O O Si O Si O Si O O Si O O O Si O O O Si O Si Si Si Si Si O O O O O O O O O Si Si Si Si O Si O Si O O O Hf O O O O O O O Hf Hf O O O O O Hf Hf O O O O O O Hf Hf O O Hf O Hf O O Hf Hf O Hf Hf O O Hf O Hf O O Hf O O O O O O Hf O Hf O O Hf O O O Hf O Hf Hf O O Hf Hf O O O Mg O Mg O Dy Dy Dy Mg O O O O Mg Dy O O", "tags": "111011001000011111000100110010101011101010011011010000000011000001111111212212121112222111212211112111111221122112221222212122221122111211222112111111111111111111", "positions_angstrom": [[7.383, 4.107, 12.605], [10.178, 3.954, 9.347], [1.806, 0.621, 9.658], [2.556, 7.418, 8.896], [10.299, 2.78, 10.464], [8.174, 9.464, 14.934], [2.048, 0.667, 8.069], [3.734, 3.728, 6.136], [1.649, 9.563, 10.015], [0.396, 8.59, 7.852], [4.088, 7.032, 8.546], [5.14, 9.681, 7.017], [4.251, 5.845, 7.458], [2.869, 0.335, 13.327], [4.709, 10.291, 11.763], [1.912, 3.891, 15.836], [0.181, 7.53, 10.286], [0.897, 6.004, 12.264], [7.866, 5.01, 7.747], [4.957, 4.532, 6.82], [5.914, 10.472, 8.218], [8.319, 10.489, 9.364], [1.022, 4.642, 8.709], [4.654, 8.32, 7.756], [6.502, 1.356, 10.626], [6.504, 9.137, 10.498], [7.579, 8.41, 8.047], [7.849, 2.363, 8.486], [0.49, 10.446, 16.679], [9.134, 9.117, 5.975], [0.486, 9.169, 15.623], [1.551, 3.405, 7.798], [7.066, 4.284, 10.133], [1.189, 8.236, 9.2], [7.31, 10.469, 12.68], [10.134, 6.881, 11.692], [4.617, 7.394, 12.758], [7.139, 3.821, 8.566], [0.571, 3.401, 11.715], [9.204, 5.132, 5.604], [1.619, 4.659, 11.674], [6.347, 9.361, 5.941], [3.873, 10.435, 6.344], [1.958, 4.912, 10.051], [6.282, 10.414, 11.485], [7.524, 7.031, 5.86], [6.769, 6.53, 11.598], [0.453, 1.452, 9.865], [2.306, 0.413, 6.486], [2.889, 1.284, 10.662], [7.704, 5.474, 6.198], [7.001, 9.549, 9.042], [0.225, 5.644, 5.991], [2.143, 3.384, 6.256], [7.676, 8.526, 6.422], [5.615, 3.677, 8.037], [6.231, 4.824, 5.792], [2.024, 1.841, 5.752], [4.768, 6.788, 9.981], [8.849, 2.241, 10.912], [0.423, 7.21, 5.535], [0.58, 5.734, 7.585], [1.295, 9.807, 5.82], [1.266, 4.502, 5.427], [0.193, 8.676, 6.26], [5.128, 6.428, 11.554], [7.646, 5.2, 11.44], [7.955, 1.472, 9.826], [9.134, 5.686, 11.191], [7.148, 0.086, 14.347], [4.554, 2.284, 12.439], [3.613, 1.032, 12.12], [9.141, 6.809, 21.739], [3.991, 8.452, 19.423], [7.391, 9.561, 23.512], [5.644, 8.272, 23.132], [7.36, 5.463, 19.723], [2.146, 4.289, 21.549], [9.712, 3.972, 15.095], [3.895, 1.879, 23.571], [0.364, 3.029, 18.701], [5.341, 4.702, 14.893], [0.322, 5.302, 19.965], [9.148, 3.03, 23.137], [0.393, 0.445, 22.038], [5.649, 4.28, 21.552], [0.397, 1.879, 23.566], [1.898, 7.836, 17.818], [0.485, 0.122, 19.97], [5.346, 0.02, 17.648], [9.142, 8.273, 23.131], [9.153, 9.561, 19.409], [3.888, 9.563, 23.506], [7.392, 7.121, 23.559], [5.644, 4.954, 17.668], [10.443, 8.004, 19.611], [3.924, 5.286, 19.96], [3.541, 8.695, 15.119], [7.393, 5.69, 22.032], [0.253, 6.601, 18.338], [9.273, 7.482, 17.168], [3.802, 3.23, 18.452], [2.01, 7.732, 15.827], [9.739, 10.27, 17.668], [5.74, 9.627, 19.279], [3.89, 7.123, 23.558], [3.893, 4.318, 23.504], [2.131, 4.002, 19.448], [2.297, 9.73, 19.392], [0.389, 9.564, 23.503], [3.892, 5.692, 22.032], [7.462, 6.662, 17.762], [7.37, 2.923, 19.173], [7.397, 1.877, 23.573], [3.894, 0.445, 22.044], [0.395, 4.32, 23.5], [0.261, 3.211, 16.579], [5.647, 9.531, 21.554], [2.144, 6.811, 21.734], [5.648, 3.027, 23.139], [2.146, 1.559, 21.75], [5.739, 7.499, 17.186], [5.643, 6.805, 21.742], [7.435, 8.293, 18.993], [2.141, 9.535, 21.549], [9.145, 4.284, 21.549], [2.146, 3.031, 23.135], [5.646, 1.556, 21.757], [3.919, 4.076, 16.461], [0.36, 1.385, 15.967], [9.144, 1.559, 21.753], [7.395, 0.442, 22.046], [4.21, 2.439, 15.532], [7.429, 0.165, 19.953], [3.796, 0.393, 19.939], [2.142, 8.275, 23.128], [0.548, 6.597, 15.128], [5.701, 3.974, 19.392], [0.392, 5.694, 22.027], [7.398, 4.317, 23.507], [9.137, 9.534, 21.552], [9.036, 3.946, 19.469], [9.238, 7.801, 15.03], [0.394, 7.124, 23.554], [2.442, 4.344, 13.008], [7.63, 6.49, 15.43], [5.866, 3.215, 11.417], [7.361, 1.636, 14.758], [0.943, 4.874, 14.303], [3.482, 6.205, 16.037], [5.384, 6.978, 15.06], [4.09, 0.34, 15.995], [3.923, 6.705, 18.265], [4.216, 3.87, 13.478], [5.624, 10.026, 14.561], [2.009, 10.448, 17.4], [4.793, 4.87, 11.793], [1.977, 5.314, 18.047], [4.084, 9.227, 13.339], [7.524, 3.784, 14.748], [9.232, 5.013, 17.802], [9.541, 7.674, 12.949]]}, "structure_after_r2SCAN": {"cell_angstrom": [10.5, 10.5, 29.0], "elements": "O O Si O Si O O O O O Si Si O O O O O O O Si O O Si O O O O O Si O O O O Si O Si O Si O O Si O O O Si O O O Si O Si Si Si Si Si O O O O O O O O O Si Si Si Si O Si O Si O O O Hf O O O O O O O Hf Hf O O O O O Hf Hf O O O O O O Hf Hf O O Hf O Hf O O Hf Hf O Hf Hf O O Hf O Hf O O Hf O O O O O O Hf O Hf O O Hf O O O Hf O Hf Hf O O Hf Hf O O O Mg O Mg O Dy Dy Dy Mg O O O O Mg Dy O O", "tags": "111011001000011111000100110010101011101010011011010000000011000001111111212212121112222111212211112111111221122112221222212122221122111211222112111111111111111111", "positions_angstrom": [[7.278, 4.055, 12.563], [10.168, 3.954, 9.325], [1.735, 0.626, 9.638], [2.556, 7.418, 8.896], [10.259, 2.772, 10.437], [7.906, 9.409, 14.873], [2.048, 0.667, 8.069], [3.734, 3.728, 6.136], [1.62, 9.569, 10.016], [0.396, 8.59, 7.852], [4.088, 7.032, 8.546], [5.14, 9.681, 7.017], [4.251, 5.845, 7.458], [2.765, 0.335, 13.233], [4.588, 10.266, 11.616], [1.615, 3.821, 15.711], [0.157, 7.513, 10.252], [0.777, 5.978, 12.23], [7.866, 5.01, 7.747], [4.957, 4.532, 6.82], [5.914, 10.472, 8.218], [8.311, 10.488, 9.369], [1.022, 4.642, 8.709], [4.654, 8.32, 7.756], [6.446, 1.35, 10.565], [6.478, 9.13, 10.483], [7.579, 8.41, 8.047], [7.849, 2.363, 8.486], [0.193, 10.413, 16.456], [9.134, 9.117, 5.975], [0.201, 9.12, 15.416], [1.551, 3.405, 7.798], [7.015, 4.288, 10.115], [1.189, 8.236, 9.2], [7.166, 10.522, 12.656], [10.038, 6.87, 11.632], [4.45, 7.355, 12.654], [7.139, 3.821, 8.566], [0.573, 3.37, 11.67], [9.204, 5.132, 5.604], [1.576, 4.667, 11.651], [6.347, 9.361, 5.941], [3.873, 10.435, 6.344], [1.946, 4.936, 10.041], [6.178, 10.422, 11.437], [7.524, 7.031, 5.86], [6.676, 6.487, 11.662], [0.36, 1.427, 9.805], [2.306, 0.413, 6.486], [2.798, 1.345, 10.609], [7.704, 5.474, 6.198], [7.001, 9.549, 9.042], [0.225, 5.644, 5.991], [2.143, 3.384, 6.256], [7.676, 8.526, 6.422], [5.615, 3.677, 8.037], [6.231, 4.824, 5.792], [2.024, 1.841, 5.752], [4.796, 6.764, 9.943], [8.807, 2.258, 10.91], [0.423, 7.21, 5.535], [0.58, 5.734, 7.585], [1.295, 9.807, 5.82], [1.266, 4.502, 5.427], [0.193, 8.676, 6.26], [5.044, 6.367, 11.52], [7.57, 5.176, 11.444], [7.928, 1.468, 9.829], [9.04, 5.679, 11.119], [6.92, 0.08, 14.315], [4.522, 2.224, 12.359], [3.534, 1.02, 12.037], [8.864, 6.658, 21.481], [3.725, 8.35, 19.24], [7.114, 9.411, 23.254], [5.367, 8.122, 22.875], [7.125, 5.322, 19.468], [1.868, 4.138, 21.291], [9.481, 3.955, 14.832], [3.618, 1.728, 23.313], [0.123, 2.894, 18.489], [5.14, 4.712, 14.776], [0.026, 5.173, 19.699], [8.87, 2.88, 22.879], [0.116, 0.294, 21.78], [5.372, 4.13, 21.294], [0.12, 1.728, 23.308], [1.663, 7.78, 17.653], [0.206, -0.0, 19.716], [5.043, -0.073, 17.385], [8.865, 8.123, 22.873], [8.879, 9.419, 19.168], [3.611, 9.412, 23.249], [7.115, 6.971, 23.301], [5.377, 4.884, 17.473], [10.219, 7.883, 19.39], [3.666, 5.128, 19.721], [3.303, 8.671, 14.938], [7.116, 5.539, 21.775], [0.013, 6.492, 18.11], [8.989, 7.384, 17.042], [3.539, 3.108, 18.187], [1.772, 7.736, 15.674], [9.451, 10.186, 17.439], [5.461, 9.518, 19.007], [3.613, 6.973, 23.301], [3.616, 4.168, 23.247], [1.864, 3.86, 19.211], [2.005, 9.606, 19.148], [0.112, 9.414, 23.245], [3.614, 5.541, 21.775], [7.155, 6.548, 17.588], [7.1, 2.798, 18.919], [7.12, 1.726, 23.316], [3.616, 0.294, 21.787], [0.118, 4.169, 23.242], [-0.072, 3.18, 16.379], [5.37, 9.381, 21.296], [1.867, 6.661, 21.477], [5.37, 2.876, 22.881], [1.869, 1.408, 21.493], [5.448, 7.448, 17.058], [5.366, 6.655, 21.484], [7.164, 8.158, 18.812], [1.863, 9.384, 21.291], [8.868, 4.133, 21.291], [1.869, 2.88, 22.877], [5.369, 1.405, 21.5], [3.631, 4.054, 16.278], [0.032, 1.348, 15.747], [8.867, 1.409, 21.495], [7.118, 0.292, 21.788], [3.917, 2.478, 15.233], [7.153, 0.036, 19.686], [3.501, 0.284, 19.679], [1.865, 8.125, 22.87], [0.301, 6.535, 15.108], [5.429, 3.831, 19.158], [0.115, 5.543, 21.769], [7.12, 4.167, 23.249], [8.86, 9.384, 21.294], [8.777, 3.793, 19.226], [8.984, 7.756, 14.939], [0.116, 6.973, 23.297], [2.373, 4.393, 12.996], [7.363, 6.444, 15.303], [5.781, 3.203, 11.341], [7.11, 1.616, 14.782], [0.737, 4.859, 14.199], [3.201, 6.172, 15.846], [5.127, 6.942, 14.929], [3.778, 0.355, 15.758], [3.647, 6.612, 18.103], [4.09, 3.745, 13.436], [5.387, 10.021, 14.41], [1.727, 10.379, 17.135], [4.685, 4.813, 11.707], [1.755, 5.233, 17.86], [3.923, 9.183, 13.187], [7.298, 3.781, 14.71], [9.007, 4.788, 17.494], [9.404, 7.657, 12.866]]}, "notes_on_the_results": {"known_limit": "Where our DFT code holds a lanthanide's 4f shell in the core, it uses pslibrary's PAW files with an added f projector. That projector was set by agreement with VASP, so a repeat in VASP isn't wholly independent. "}, "run_times": ["melt and quench of 2 cells with the learned potential PET-MAD, 64 runs (162 atoms): 2,444 to 7,464 s each on 4 vCPUs (AMD EPYC, Intel Xeon).", "r²SCAN relaxation in our DFT code, 128 runs (162 atoms): 111 to 1,557 s each on 16 vCPUs (AMD EPYC, Intel Xeon).", "HSE06 single point in our DFT code, 4 runs (162 atoms): 434 to 1,188 s each on 16 vCPUs (AMD EPYC, Intel Xeon)."]}